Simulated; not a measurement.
{"formula": "Pb2Ti3O8", "space_group": "C2/m", "property": "barrier to an ion's migration", "of": {"ion": "O", "charge": -2, "mechanism": "vacancy", "path": "the easiest that leads in all three directions"}, "method": {"name": "r²SCAN+rVV10 in a supercell, on paths from nudged elastic bands in the learned potential PET-MAD", "program": "The DFT code, with UPET 0.3.1 and ASE 3.30 for the paths", "known_error": "For doubly charged ions in crystals without moments we have compared only four barriers with measurements, which plain r²SCAN missed by 0.1 to 0.3 eV, three of them too low."}, "notes": ["The barrier is the least energy, above the lowest form of one isolated vacancy, at which the hops that were found join into one network in three directions. The energy to make the vacancy, its binding to other defects, and zero-point motion are left out.", "The supercell has 78 atoms and repeats every 10.3 Å, with the crystal's lattice held. The vacancy is made by removing O²⁻, against a uniform background charge, so no polaron goes with it.", "The potential's own figures come from structures that the learned potential PET-MAD relaxed and DFT didn't. The potential was trained on r²SCAN, and has no notion of charge.", "Within one search, any second potential only recalculates the energies, with no atom moved, and its figures aren't given here.", "An element's sites are numbered in the order in which the structure lists them.", "The search follows a limited number of forms and hops, and can miss a lower path.", "Fixed settings of the search for hops, unless a run says otherwise: BFGS relaxes the defect's forms to 0.015 eV/Å or for 150 steps, whichever comes first. Each hop is first relaxed halfway along, in up to 5 of the roomiest ways past the atoms in between. Only hops that may bear on a barrier, and a few more, get a band, by one of those ways. Another way gets one only if its middle lies below that band's top, so a lower way can be missed. A band starts with 5 to 9 images between its ends, and has springs of 1 eV/Å² and the improved tangent. FIRE moves it to 0.3 eV/Å or for 25 steps, and then, with its top image climbing and looser limits for the others, to 0.04 eV/Å or for 80 steps. A band that passes a resting place is split there. A top image that hasn't settled is then moved on its own, by BFGS. A hop is given up if its ends relax to other places, if over 0.12 eV/Å is left on its top image, or if an atom jumps over 2.2 Å between images. In a larger cell BFGS relaxes each form and saddle to 0.01 eV/Å or for 110 steps, with a saddle kept from moving along its unstable mode, or along its band if none is found. It counts as lost there if its fastest atom's distance to one of its 4 nearest neighbours changes by over 0.3 Å. Any band still running 120 minutes into the search is stopped, and so is any relaxation at 180 minutes.", "Fixed settings of the denser bands in PET-MAD: up to 12 hops that still have no saddle, and may decide the easiest path or the barrier that was asked for, get such bands from two starts, and keep the lower. Those have 7 to 35 images between their ends, whatever number the run has set, and springs of 5 eV/Å². FIRE moves them whole for up to 250 steps, and only then do their top images climb, by BFGS. They are given up 220 minutes into the search, and in this potential the search's other two limits on time are 180 minutes longer than usual.", "Fixed settings of DFT's correction of a hop: it takes up to 10 quasi-Newton steps, which start from the potential's force constants and move no atom over 0.2 Å. They end once the next is predicted to change the energy by under 0.02 eV, or 0.06 after the last that is allowed, and that change is added. A saddle whose first forces reach 0.15 eV/Å (rms) is also tested by a step off it, if any step is left.", "The values leave out spin–orbit coupling.", "The remaining notes are on the crystal's structure and ground state.", "The gap in r²SCAN+rVV10 is typically 20 to 30% too narrow, by our tests."], "caution": "Some of these results are doubtful; see the notes after them.", "structure": {"cell": {"a": 12.214, "b": 5.999, "c": 5.133, "beta": 109.71}, "sites": [["Pb", "4i", 0.2933, 0, 0.8368], ["Ti", "2a", 0, 0, 0], ["Ti", "4h", 0, 0.2591, 0.5], ["O", "4i", 0.0874, 0, 0.3974], ["O", "4i", 0.4022, 0, 0.5365], ["O", "8j", 0.0905, 0.2273, 0.8908]], "relaxed_in": "r²SCAN+rVV10", "starting_structure": "a calculated one, made by putting other elements into a structure from the Materials Project or the Crystallography Open Database and relaxing it with the learned potential PET-OMat"}, "values": {"barrier_in_all_three_directions_eV": 2.21, "hops_calculated_in_DFT": [{"between": "O3 and O3", "length_Å": 3.68, "saddle_above_the_lowest_form_eV": 2.21}], "neighbours_of_the_moving_ion": {"at_the_limiting_saddle": "2 Pb at 2.10 Å", "nearest_other_atom_there": "O at 3.22 Å", "nearest_Pb_there_had_they_not_moved": "1.86 to 1.90 Å", "nearest_Pb_when_it_is_on_its_lattice_site": "1 at 2.30 Å"}, "by_the_learned_potential_alone": {"barrier_in_all_three_directions_without_size_correction_eV": 2.33, "energies_along_the_limiting_hop_without_size_correction_eV": [0.0, 0.27, 1.31, 2.09, 2.33, 2.08, 1.28, 0.26, 0.0], "limiting_hop_bows_by_Å": 0.0}}, "ground_state": {"method": "r²SCAN+rVV10", "program": "dft", "energy_above_hull_meV_per_atom": 39, "magnetic_order": "none"}, "notes_on_the_results": {"notes": ["As the potential relaxes it in this supercell, without DFT, the vacancy is lowest at O3. It is 0.46 eV higher at O2 and 0.52 eV higher at O1.", "The path also needs 3 other kinds of hop, with lower saddles, which this calculation left to the potential.", "The barrier isn't corrected for the strain between the defect and its periodic copies, which is often worth 0.1 eV. The potential's correction, from a cell of 312 atoms (16.3 Å), wasn't applied, since its energies shift there against each other by up to 0.32 eV, which for an anion's vacancy may come from a change of its charge in the potential, and not from strain. With the larger cell's energies, the potential's own barrier would go from 2.33 to 2.14 eV. No elastic band was run there, and its forms and saddles were only relaxed again, so one of them may have turned into another. By a sum over point charges, the charge's interaction with its copies makes the barrier too high by about 0.7 eV divided by the static permittivity, which wasn't calculated.", "On the potential's vacancy and saddle, r²SCAN+rVV10 found forces of 0.11 eV/Å (rms). Relaxing them in r²SCAN+rVV10 moved atoms by up to 0.13 Å. That took 1 step for the vacancy and 1 step for the saddle.", "Of 28 candidate hops, the potential has a finished band for 12. With no correction for the cell's size, it has the limiting hop's top at 2.33 eV. The lowest hops that this calculation left to the potential are one from O3 to O3, of 2.80 Å in the ac plane, with its top at 0.43 eV; one from O3 to O2, of 2.76 Å, at 0.74 eV; one from O3 to O1, of 2.95 Å along ⟨012⟩, at 0.97 eV. Those with no finished band include one from O3 to O1, of 2.57 Å, whose roughly relaxed middle lies at 0.79 eV.", "The easiest path, which crosses the crystal along b, takes 0.79 eV, by a calculation that rests partly on structures which only the potential PET-OMat relaxed."]}, "run_times": {"this_property": ["The learned potential PET-MAD, relaxations and nudged elastic bands for a vacancy's hops, then single points of the smaller cell in PET-OMat (77 atoms, at least 12 paths, minima and saddles relaxed again with 311 atoms): 1.8 h on 16 vCPUs (AMD EPYC).", "The learned potential PET-MAD, finite-difference Hessian to precondition DFT's steps, 2 runs (77 atoms): 75 to 79 s each on 4 vCPUs (Intel Xeon).", "r²SCAN+rVV10 single point, 4 runs (77 atoms, 1 k-point, charged cell): 18 to 30 s each on 4 vCPUs (AMD EPYC), summing to 96 s.", "Together these used 29 vCPU-hours."]}}